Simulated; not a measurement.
{"series": "Core levels after adsorption of the compounds MCl5 on Mo(110), with half a layer of O in threefold hollows (2×1)", "what_changes": "the central atom M", "about": "These values are gathered from the members' own records, and the series may have further members that aren't given here. A pair of members is compared in the methods that have both. The methods disagree on it if two put it in opposite orders, each by more than any stated margin, and it's otherwise too close to tell if one is within that margin. Signs are counted likewise. A percentage is null where the mean size is within the margin. Agreement between methods doesn't show that they're right.", "quantities": [{"quantity": "Cl 2p3/2 binding energy from the Fermi level, in eV", "methods_and_checks": ["Plane-wave PAW DFT in VASP 6.6.1, as the difference of total energies with and without a core hole, corrected on a surface for the hole's periodic images. Each functional takes the same structure, which r²SCAN+rVV10 in our DFT code relaxed, mostly from a learned potential's proposal. Each element's binding energies are tied to one measured line, so the functionals' agreement on their size shows little, and it's their changes between members that test them. The runs have a frozen core, and on our test molecules r²SCAN's 2p shifts of Al, Si, P and S were on average 6 to 7% larger than all-electron PySCF's, by up to 0.6 eV, and some metals' were off by as large a share or more. A small shift whose initial- and final-state parts nearly cancel can be off by a larger one. A member with unlike atoms of an element gives the sort that its note names. Unless the quantity names an element, that atom can be of another element from one member to the next, as the one that binds comes first. Outside metals each face has its own zero, its vacuum level, so a change of binding energy between faces includes that of their potentials, and spectra wouldn't show it as it stands. Members can differ in their site and coverage, and their own records have the known errors."], "members": [{"member": "MoCl5", "note": "2p3/2 of Cl in MoCl5, bonded to Mo, and to 2 Mo of the surface; its own record has a doubt; its sort is unchecked against measurements", "r²SCAN": 199.01, "RPBE": 199.03, "PBEsol": 199.1}, {"member": "TaCl5", "note": "2p3/2 of Cl in TaCl5, bonded to Ta, and to 2 Mo of the surface; its sort is unchecked against measurements", "r²SCAN": 198.9, "RPBE": 198.9, "PBEsol": 198.94}, {"member": "WCl5", "note": "2p3/2 of Cl in WCl5, bonded to W, and to 3 Mo of the surface; its own record has a doubt; its sort is unchecked against measurements", "r²SCAN": 199.11, "RPBE": 199.16, "PBEsol": 199.24}], "agreement": {"margin": 0.1, "all methods": {"on_each_member's_sign": {"agree": 3, "disagree": 0}, "on_each_pair's_order": {"agree": 2, "disagree": 0, "too_close_to_tell": 1}}, "RPBE against r²SCAN": {"on_each_member's_sign": {"agree": 3, "disagree": 0}, "on_each_pair's_order": {"agree": 2, "disagree": 0, "too_close_to_tell": 1}, "mean_difference": 0.0233, "mean_absolute_difference_as_percent_of_the_mean_size": 0.0, "mean_absolute_difference_in_changes_between_members_as_percent_of_their_mean_size": 23.8}, "PBEsol against r²SCAN": {"on_each_member's_sign": {"agree": 3, "disagree": 0}, "on_each_pair's_order": {"agree": 2, "disagree": 0, "too_close_to_tell": 1}, "mean_difference": 0.0867, "mean_absolute_difference_as_percent_of_the_mean_size": 0.0, "mean_absolute_difference_in_changes_between_members_as_percent_of_their_mean_size": 42.9}}}, {"quantity": "shift from the substrate's own line, of a surface atom that the species has changed, in eV", "methods_and_checks": ["Plane-wave PAW DFT in VASP 6.6.1, as the difference of total energies with and without a core hole, corrected on a surface for the hole's periodic images. Each functional takes the same structure, which r²SCAN+rVV10 in our DFT code relaxed, mostly from a learned potential's proposal. Each element's binding energies are tied to one measured line, so the functionals' agreement on their size shows little, and it's their changes between members that test them. The runs have a frozen core, and on our test molecules r²SCAN's 2p shifts of Al, Si, P and S were on average 6 to 7% larger than all-electron PySCF's, by up to 0.6 eV, and some metals' were off by as large a share or more. A small shift whose initial- and final-state parts nearly cancel can be off by a larger one. A member with unlike atoms of an element gives the sort that its note names. Unless the quantity names an element, that atom can be of another element from one member to the next, as the one that binds comes first. Outside metals each face has its own zero, its vacuum level, so a change of binding energy between faces includes that of their potentials, and spectra wouldn't show it as it stands. Members can differ in their site and coverage, and their own records have the known errors."], "members": [{"member": "MoCl5", "note": "3d5/2 of surface Mo bonded to O and 10 Mo, and to Cl of the species; its own record has a doubt; its sort is unchecked against measurements", "r²SCAN": 0.25, "RPBE": 0.2, "PBEsol": 0.21}, {"member": "TaCl5", "note": "3d5/2 of surface Mo bonded to 2 O and 10 Mo, and to Cl of the species; its sort is unchecked against measurements", "r²SCAN": 0.41, "RPBE": 0.36, "PBEsol": 0.37}, {"member": "WCl5", "note": "3d5/2 of surface Mo bonded to O and 10 Mo, and to Cl of the species; its own record has a doubt; its sort is unchecked against measurements", "r²SCAN": 0.19, "RPBE": 0.15, "PBEsol": 0.14}], "agreement": {"margin": 0.1, "all methods": {"on_each_member's_sign": {"agree": 3, "disagree": 0}, "on_each_pair's_order": {"agree": 2, "disagree": 0, "too_close_to_tell": 1}}, "RPBE against r²SCAN": {"on_each_member's_sign": {"agree": 3, "disagree": 0}, "on_each_pair's_order": {"agree": 2, "disagree": 0, "too_close_to_tell": 1}, "mean_difference": -0.0467, "mean_absolute_difference_as_percent_of_the_mean_size": 16.5, "mean_absolute_difference_in_changes_between_members_as_percent_of_their_mean_size": 4.5}, "PBEsol against r²SCAN": {"on_each_member's_sign": {"agree": 3, "disagree": 0}, "on_each_pair's_order": {"agree": 2, "disagree": 0, "too_close_to_tell": 1}, "mean_difference": -0.0433, "mean_absolute_difference_as_percent_of_the_mean_size": 15.3, "mean_absolute_difference_in_changes_between_members_as_percent_of_their_mean_size": 4.5}}}]}